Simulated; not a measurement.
{"formula": "Pd5As", "space_group": "C2/m", "property": "optical response and colour of a metal", "method": {"name": "r²SCAN", "program": "dft", "known_error": "In our tests on 21 metals, its reflectance near 633 nm missed the measured one by 4 percentage points in the median, but by 19 to 28 in copper, TiN and AuAl₂, and in an earlier test by 38 in VN."}, "notes": ["The spectrum is that of independent particles, without local fields or spin–orbit coupling. The free electrons' damping isn't calculated, but taken as 0.1 eV. The transitions between bands are smeared by 0.1 eV, and their lifetimes, which would smooth peaks and dips, are left out.", "A reflectance is a flat surface's at normal incidence, and the colour is that of its mirror reflection in daylight. They and ε are means over polarisations. The film is free-standing and has that mean ε, and the sunlight is AM1.5G. The sphere is far smaller than the wavelength, and a value for a range is a mean over photon energy.", "The lowest plasmon is taken as the first energy at which ε₁ rises through zero with an ε₂ under 2, or under 5 if that zero is sharp.", "The remaining notes are on the crystal's structure and ground state.", "A measured crystal that otherwise matches it is reported with a distortion to a lower symmetry, which the calculated one lacks."], "structure": {"cell": {"a": 5.556, "b": 7.755, "c": 8.515, "beta": 98.83}, "sites": [["Pd", "4g", 0, 0.1832, 0], ["Pd", "4i", 0.2568, 0, 0.5065], ["Pd", "4i", 0.3572, 0, 0.8522], ["Pd", "8j", 0.0372, 0.239, 0.6743], ["As", "4i", 0.2274, 0, 0.2137]], "relaxed_in": "r²SCAN", "starting_structure": "a calculated one from the Materials Project"}, "values": {"unscreened_plasma_energy_of_free_electrons_eV": 3.55, "least_unscreened_plasma_energy_over_polarisations_eV": 3.38, "polarisation_of_plasmon_and_onset": "none, as they are those of the mean ε", "lowest_plasmon_eV": null, "interband_onset_eV": null, "reflectance_percent": {"450 nm": 55, "550 nm": 61, "633 nm": 63, "650 nm": 63}, "permittivity_at_633_nm": {"ε1": -8.1, "ε2": 21}, "interband_ε2": {"0.5 eV": 97, "0.75 eV": 71, "1 eV": 52, "1.25 eV": 39, "1.5 eV": 32, "2 eV": 20, "3 eV": 11, "5 eV": 6.3}, "plasmonic_quality_−ε1/ε2_at_633_nm": 0.39, "colour_CIELAB": {"L*": 82, "a*": 0, "b*": 5, "C*": 5}, "sunlight_absorbed_by_an_opaque_piece_percent": 35, "daylight_through_a_10_nm_film_percent": 24, "width_of_hyperbolic_range_eV": 0.0, "absorption_of_a_small_sphere_in_water_um2_per_um3": {"400 to 700 nm": 18, "700 to 1350 nm": 4.0}, "mean_interband_ε2_from_800_to_2500_nm": 55}, "ground_state": {"method": "r²SCAN", "program": "dft", "energy_above_hull_meV_per_atom": 0, "magnetic_order": "none"}, "notes_on_the_results": {"notes": ["The free electrons' plasma energy is 3.55 eV (3.7 at 37° from a, 3.5 along b and 3.4 at 45° from c). The mean ε₁ first rises through zero at 7.43 eV, but with an ε₂ of 3.6 that is too damped to count as a plasmon. With such a loss a zero counts only if its width is under a fifth of its energy, and this one's width is more than that energy. The mean ε has no plasmon up to 24 eV.", "The mean ε₂ of the transitions between bands is already over 1 at 0.3 eV, the lowest energy that is looked at, so no onset is given.", "At 633 nm, depending on the polarisation, the reflectance runs from 61 to 64%, a contrast of 3 points.", "The absorption of a small sphere of it in water has no strong, clear peak between 0.5 and 5 eV, but rises to 76 μm² per μm³ by 5 eV. The sphere's plasmon needs ε₁ near −3.5 and a small ε₂.", "From 6.40 eV to 7.56 eV, ε₁ is negative for one polarisation and positive for another. But to count as hyperbolic it has to be larger in size than ε₂ in both, and no such range is 0.05 eV wide. Within that stretch it comes nearest at 6.60 eV, where ε is −0.76 + 4.5i at 21° from a and 0.19 + 4.2i at 12° from c."]}, "run_times": {"this_property": ["r²SCAN single point with independent-particle optics (12 atoms, 336 k-points, 106 empty bands): 16 min on 16 vCPUs (AMD EPYC)."]}}